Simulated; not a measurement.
{"compound": "Zn(C8H16NS2)2", "formula": "C16H32N2S4Zn", "g_per_mol": 446.1, "ligands_with_charges_guessed_from_their_bond_lengths": {"C8H16NS2": "CCCN(C(=S)[S-])C(C)CC, bound by 2 S"}, "crystal": "The start is a measured structure (at 293 K, Awang et al., 2010, doi:10.1107/S1600536810002825; COD 2224990). Some of its sites were disordered, and only one of each was kept. As it's used here, it's in P2_1/c and is made of molecules, with 4 C16H32N2S4Zn in a primitive cell.", "method": "Plane-wave PAW DFT in VASP 6.6.1, at 520 eV, without spin–orbit coupling. rev-vdW-DF2 relaxed the crystal, with its cell and in its starting symmetry unless a mode at Γ proved clearly unstable, and the free molecule. r²SCAN-D4, r²SCAN+rVV10 and, in all but the dearest crystals, PBE0-D4 are single points on those structures. The compound is taken to stay this crystal and to evaporate whole: melting, other crystal forms, the loss of a ligand and decomposition weren't calculated, so a value doesn't show that it can be sublimed. Each molecule is in a cube that keeps it over 9 Å from its images, with a dipole correction. The crystal's k-mesh is 2×2×2 for its energies, in a primitive cell of 11.8×14.0×14.1 Å, and repeats over at least 10.5 Å for its relaxation. PBE0's exact exchange is cut off at 7 Å in both phases. No larger or smaller molecule was tried in the vapour. Every method shares rev-vdW-DF2's harmonic vibrations. The crystal has no thermal expansion or disorder, which overstates the entropy of sublimation and the pressure. The gas is ideal, with one conformer and any mirror image. Above its melting point the real pressure is the liquid's, which is lower. The vibrations come from finite differences, of 0.015 Å in the gas and 0.015 Å in the crystal, in a cell of 220 atoms at one k-point, with Phonopy and no dipole–dipole correction. Imaginary modes count as real, and none as under 8 cm⁻¹. By our own approximation, each group that can turn has a weak further spring, so that its entropy tends to a free rotor's and doesn't grow without limit.", "known_errors": ["In a check against measurements, rev-vdW-DF2 met our marks for enthalpies and temperatures, but missed our mark for changes between like compounds. They're mostly halides, carbonyls, cyclopentadienyls and β-diketonates, with no amide or alkoxide. Some vibrations, single points and gases' shapes were redone after its first scores.", "On 69 measured crystals the enthalpy's mean error was 13% in rev-vdW-DF2, 13% in r²SCAN-D4, 19% in r²SCAN+rVV10 and 11% in PBE0-D4, with biases of +8%, +3%, +17% and +3%. Part of that is the measurements', as two of one compound differ by 13% on average, in the 39 that have several. In rev-vdW-DF2 the change between 92 like pairs was off by 14 kJ/mol (81% of its mean size), with the right sign in 40 of the 53 changes of 10 kJ/mol or more.", "On 29, the kelvins at which a measured pressure is reached were off by 8%, 12%, 8% and 12%, in that order of methods, and the pressures by a mean 1.0, 1.6, 1.0 and 1.7 powers of ten. For the 16 metal-organics, hypothetical packings included, log10 of the calculated pressure over the measured one averaged +1.2, +1.9, +0.1 and +2.4, and 9 M(acac)3's entropies of sublimation were 12 to 20% too high, which r²SCAN+rVV10's high enthalpies offset.", "Hypothetical packings were off by 24% in 25 enthalpies and 15% in 6 temperatures, in rev-vdW-DF2. The worst temperature, ZrBr4's, was off by -44%.", "A second DFT program, our DFT code, repeated 44 early crystals' static energies on the same structures. It differed by a mean 1.5% in r²SCAN+rVV10, but was always lower in rev-vdW-DF2: by 4 to 7% for compounds with carbon, and by up to 18% for halides.", "In small crystals, 680 eV (six tested) or finer grids (five) moved the static energies by 0.6% at most. Another 3 Å on the least vacuum and the mesh's least repeat (eleven) moved them by up to 0.3%, or 2% in SbI3. A larger cell for the vibrations moved six crystals' entropies by up to 1.6%, and their lowest optical modes by up to 7%, but in 39 whose first cell had forces of over 0.04 eV/Å it moved the entropy by up to 6%, and in 17 of those a low mode by 10 to 58%. ", "For a random 30 early molecules of over 35 atoms, a longer search of the gas's shapes, from another seed, gained at most 0.6 kJ/mol (0.3% of the static energy). "], "spin": {"net_unpaired_electrons": "0", "about": "No other spin of the crystal's own molecule was calculated."}, "sublimation": [{"change": "Zn(C8H16NS2)2, crystal → Zn(C8H16NS2)2, gas", "static_energy_kJ_per_mol": {"rev-vdW-DF2": 178.1, "r²SCAN-D4": 156.6, "r²SCAN+rVV10": 178.2, "PBE0-D4": 155.7, "range": "22.5 kJ/mol, 13% of their mean size"}, "enthalpy_at_298_K_kJ_per_mol": {"rev-vdW-DF2": 174.5, "r²SCAN-D4": 153.0, "r²SCAN+rVV10": 174.6, "PBE0-D4": 152.1, "range": "22.5 kJ/mol, 14% of their mean size"}, "entropy_at_298_K_and_1_bar_J_per_mol_K": 299, "zero_point_change_kJ_per_mol": -4.2}], "vapour_pressure_over_the_crystal": {"°C": [25, 175, 225, 275], "log10_Pa": {"r²SCAN-D4": [-6.2, 2.7, 4.5, 5.9], "PBE0-D4": [-6.0, 2.8, 4.6, 6.0]}, "K_at_which_it_is_133_Pa_(1_Torr)": {"rev-vdW-DF2": 496, "r²SCAN-D4": 434, "r²SCAN+rVV10": 496, "PBE0-D4": 431, "range": "65 K, 14% of their mean size"}}, "parts_of_the_first_static_energy_kJ_per_mol": {"parting_the_rigid_molecules_in_rev-vdW-DF2": 185.4, "their_relaxing_in_the_gas_in_rev-vdW-DF2": -7.3, "the_D4_term_of_r²SCAN-D4": 99.4, "the_D4_term_of_PBE0-D4": 166.8}, "in_rev-vdW-DF2": {"mean_bonds_Å": {"measured": {"Zn–S": 2.341}, "relaxed_crystal": {"Zn–S": 2.359}, "gas": {"Zn–S": 2.352}}, "crystal": {"density_g_per_cm3": 1.392, "short_contacts_between_molecules_Å": {"S···S": 3.2, "S···H": 2.69, "C···H": 2.73, "Zn···C": 3.87}, "lowest_optical_modes_at_Γ_cm-1": "26 27 31 31 33 36 39 40 40 40 44 44", "space_group": "P2_1/c", "hall_symbol": "-P 2ybc", "cell_Å_and_degrees": [14.035, 11.843, 15.155, 90.0, 122.303, 90.0], "fractional_sites": "Zn 0.7745 0.0470 0.8270; S 0.6852 0.2202 0.8115; S 0.6813 0.0118 0.9165; S 0.7512 0.9328 0.6875; S 0.9603 0.0055 0.8795; N 0.5516 0.1949 0.8866; N 0.9559 0.8526 0.7455; C 0.6303 0.1476 0.8739; C 0.8965 0.9227 0.7675; C 0.5371 0.5175 0.8987; C 0.8104 0.7548 0.4596; C 0.3504 0.0474 0.7571; C 0.0477 0.6827 0.9147; C 0.5139 0.1963 0.0291; C 0.1407 0.8738 0.7625; C 0.5128 0.3113 0.8516; C 0.8996 0.7799 0.6523; C 0.5942 0.4021 0.9256; C 0.8716 0.8378 0.5506; C 0.3723 0.1103 0.8540; C 0.1124 0.7217 0.8650; C 0.4978 0.1332 0.9343; C 0.0798 0.8405 0.8172; H 0.5987 0.5847 0.9432; H 0.4711 0.5215 0.9171; H 0.4965 0.5364 0.8151; H 0.7956 0.7912 0.3865; H 0.7278 0.7307 0.4465; H 0.8601 0.6769 0.4752; H 0.2600 0.0288 0.7040; H 0.3960 0.9664 0.7772; H 0.3771 0.0983 0.7133; H 0.0796 0.6006 0.9537; H 0.9568 0.6732 0.8557; H 0.0567 0.7439 0.9735; H 0.4783 0.1461 0.0660; H 0.4696 0.2780 0.0066; H 0.6034 0.2122 0.0879; H 0.1157 0.9593 0.7289; H 0.1238 0.8141 0.6999; H 0.2322 0.8743 0.8199; H 0.4978 0.3223 0.7727; H 0.4307 0.3201 0.8440; H 0.8214 0.7472 0.6436; H 0.9552 0.7070 0.6674; H 0.6697 0.4040 0.9205; H 0.6235 0.3801 0.0070; H 0.9500 0.8674 0.5578; H 0.8189 0.9129 0.5371; H 0.3254 0.1910 0.8317; H 0.3404 0.0614 0.8951; H 0.2034 0.7251 0.9249; H 0.1031 0.6598 0.8062; H 0.5423 0.0517 0.9595; H 0.1038 0.9007 0.8812"}, "gas": {"Zn(C8H16NS2)2": {"search": "The learned potential OrbMol-v2 relaxed 40 shaken starts, with any groups turned, and no other isomer tried. DFT relaxed the shape that it has in the crystal's start, and the potential's lowest. They ended within 0.3 kJ/mol.", "ligand_atoms_at_bonding_distance": "Zn has 4 S", "dipole_D": 0.19, "symmetry_within_0.3_Å": {"symmetry_number": 1, "is_chiral": true}, "lowest_modes_cm-1": "13 13 18 42 43 50 51 58 69 69 73 96", "structure_Å": "Zn -0.059 -0.026 0.027; S -1.072 2.042 -0.446; S -0.934 -0.389 -2.126; S 2.149 -0.409 0.740; S -0.383 -1.376 1.925; N -2.146 1.897 -2.896; N 2.058 -1.995 2.897; C -1.462 1.248 -1.933; C 1.347 -1.333 1.963; C -4.247 4.837 -1.577; C 5.583 -0.561 3.454; C -0.078 2.107 -5.000; C 1.466 -4.792 2.139; C -3.873 1.236 -4.557; C 1.740 -2.505 5.310; C -2.608 3.275 -2.680; C 3.524 -1.907 2.916; C -3.892 3.377 -1.850; C 4.062 -0.631 3.570; C -1.569 2.008 -5.314; C 1.756 -4.370 3.578; C -2.384 1.292 -4.226; C 1.411 -2.902 3.873; H -5.174 4.918 -0.993; H -4.392 5.398 -2.515; H -3.447 5.336 -1.008; H 5.977 0.347 3.934; H 5.897 -0.546 2.399; H 6.064 -1.429 3.935; H 0.467 2.582 -5.829; H 0.358 1.112 -4.827; H 0.103 2.706 -4.093; H 1.685 -5.860 1.993; H 2.078 -4.223 1.422; H 0.411 -4.618 1.880; H -4.016 0.704 -5.510; H -4.307 2.243 -4.672; H -4.432 0.700 -3.777; H 1.464 -1.458 5.504; H 2.811 -2.634 5.537; H 1.175 -3.145 6.004; H -1.799 3.835 -2.181; H -2.764 3.732 -3.669; H 3.886 -1.971 1.876; H 3.904 -2.791 3.451; H -3.743 2.840 -0.900; H -4.716 2.875 -2.382; H 3.756 -0.601 4.628; H 3.604 0.240 3.075; H -1.989 3.014 -5.500; H -1.723 1.443 -6.250; H 1.165 -4.983 4.280; H 2.815 -4.565 3.829; H -2.006 0.262 -4.143; H 0.330 -2.768 3.713"}}}, "doubts": ["Some of these results are doubtful; see the notes after them."], "notes_on_the_results": {"doubts": ["Free Zn(C8H16NS2)2 has 2 modes under 15 cm⁻¹ in size. Unless it's only a group's turning, such a mode swings too far in the harmonic model, and each may overstate the pressure two to four times."]}, "run_times": ["r²SCAN single point on a molecule, to choose its spin, in VASP (55 atoms): 137 s on 16 vCPUs (AMD EPYC).", "rev-vdW-DF2 relaxation of a crystal and its cell in VASP (220 atoms): 1,384 s on 32 vCPUs (Intel Xeon).", "rev-vdW-DF2 force constants of a crystal by finite differences in VASP, 8 runs (220 atoms): 2,354 to 6,081 s each on 32 vCPUs (AMD EPYC, Intel Xeon).", "phonons and free energies from the force constants, in Phonopy (220 atoms): 10 s on 4 vCPUs (AMD EPYC).", "single points on a crystal, up to r²SCAN+rVV10, in VASP (220 atoms): 829 s on 32 vCPUs (AMD EPYC).", "single points on a crystal, up to PBE0, in VASP (220 atoms): 38,114 s on 32 vCPUs (AMD EPYC).", "rev-vdW-DF2 single point on a molecule in its crystal's shape, in VASP (55 atoms): 226 s on 16 vCPUs (AMD EPYC).", "a search of a molecule's shapes, with the learned potential OrbMol-v2 (55 atoms): 102 s on 8 vCPUs (Intel Xeon).", "rev-vdW-DF2 relaxation of a molecule in VASP, 2 runs (55 atoms): 812 to 2,144 s each on 16 vCPUs (AMD EPYC).", "rev-vdW-DF2 force constants of a molecule by finite differences in VASP, 10 runs (55 atoms): 2,731 to 3,601 s each on 16 vCPUs (AMD EPYC, Intel Xeon).", "single points on a molecule, up to r²SCAN+rVV10, in VASP (55 atoms): 911 s on 16 vCPUs (Intel Xeon).", "single points on a molecule, up to PBE0, in VASP (55 atoms): 770 s on 16 vCPUs (AMD EPYC)."]}